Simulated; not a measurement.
{"formula": "Pb9TiO11", "space_group": "P4", "property": "Raman spectrum", "method": {"name": "harmonic modes at Γ, from force constants by displacements in r²SCAN+rVV10, and Born charges and Raman tensors by perturbation theory in r²SCAN, with Placzek's formula for a powder's areas at 532 nm and 300 K, off resonance", "program": "The DFT code, with our own scripts for the modes, their symmetries and their areas", "known_error": "In our tests on 40 insulators, half of 110 measured Raman lines were met within 1.4%, and nine in ten within 7%; the line of largest area was the one that is measured strongest in 8 of 10 crystals (whose spectra we took from memory), and no efficiency was set against a measured one."}, "notes": ["Strongest means of largest area. Widths aren't calculated, and a narrow line may stand taller.", "Only a few kinds of bond are examined in naming a mode's motion, so it may also stretch others.", "Polar modes are given at their transverse frequencies, with only the Raman area that is scattered within about 15 cm⁻¹ of those. Their longitudinal and oblique waves scatter at other frequencies, and are left out of the lines, the total and the shares.", "The vibrations are calculated without spin–orbit coupling, which can shift them with such heavy atoms.", "Stability away from Γ wasn't calculated.", "The remaining notes are on the crystal's structure and ground state.", "The gap in r²SCAN+rVV10 is typically 20 to 30% too narrow, by our tests.", "With spin–orbit coupling a gap in r²SCAN+rVV10 is usually too narrow, so it needn't be nearer the real one than the gap without."], "caution": "Some of these results are doubtful; see the notes after them.", "values": {"lines_allowed_by_symmetry": 44, "strongest_line_cm-1": 145, "strongest_line_percent_of_area": 44, "strongest_line_efficiency_1e-9_per_cm_per_sr": 1300, "total_efficiency_1e-9_per_cm_per_sr": 2900, "lines": [{"frequency_cm-1": 39, "symmetry": "A", "area_percent_of_strongest": null, "kinetic_energy_and_motion": "Pb 85%"}, {"frequency_cm-1": 44, "symmetry": "E", "area_percent_of_strongest": null, "kinetic_energy_and_motion": "Pb 92%"}, {"frequency_cm-1": 46, "symmetry": "B", "area_percent_of_strongest": null, "kinetic_energy_and_motion": "Pb 95%"}, {"frequency_cm-1": 46, "symmetry": "A", "area_percent_of_strongest": null, "kinetic_energy_and_motion": "Pb 89%"}, {"frequency_cm-1": 57, "symmetry": "B", "area_percent_of_strongest": 3, "kinetic_energy_and_motion": "Pb 97%"}, {"frequency_cm-1": 60, "symmetry": "E", "area_percent_of_strongest": 2, "kinetic_energy_and_motion": "Pb 93%"}, {"frequency_cm-1": 83, "symmetry": "E", "area_percent_of_strongest": 2, "kinetic_energy_and_motion": "Pb 97%"}, {"frequency_cm-1": 87, "symmetry": "A", "area_percent_of_strongest": "<1", "kinetic_energy_and_motion": "Pb 97%"}, {"frequency_cm-1": 88, "symmetry": "B", "area_percent_of_strongest": "<1", "kinetic_energy_and_motion": "Pb 98%"}, {"frequency_cm-1": 89, "symmetry": "E", "area_percent_of_strongest": 28, "kinetic_energy_and_motion": "Pb 98%"}, {"frequency_cm-1": 97, "symmetry": "E", "area_percent_of_strongest": 3, "kinetic_energy_and_motion": "Pb 90%"}, {"frequency_cm-1": 99, "symmetry": "B", "area_percent_of_strongest": "<1", "kinetic_energy_and_motion": "Pb 97%"}, {"frequency_cm-1": 110, "symmetry": "A", "area_percent_of_strongest": 1, "kinetic_energy_and_motion": "Pb 84%"}, {"frequency_cm-1": 125, "symmetry": "B", "area_percent_of_strongest": 2, "kinetic_energy_and_motion": "Pb 99%"}, {"frequency_cm-1": 127, "symmetry": "A", "area_percent_of_strongest": 1, "kinetic_energy_and_motion": "Pb 97%"}, {"frequency_cm-1": 131, "symmetry": "E", "area_percent_of_strongest": 1, "kinetic_energy_and_motion": "Pb 95%"}, {"frequency_cm-1": 133, "symmetry": "B", "area_percent_of_strongest": "<1", "kinetic_energy_and_motion": "Pb 99%"}, {"frequency_cm-1": 145, "symmetry": "A", "area_percent_of_strongest": 100, "kinetic_energy_and_motion": "Pb 99%"}, {"frequency_cm-1": 163, "symmetry": "E", "area_percent_of_strongest": 3, "kinetic_energy_and_motion": "O 71%, Pb 18%"}, {"frequency_cm-1": 174, "symmetry": "A", "area_percent_of_strongest": 16, "kinetic_energy_and_motion": "Ti 39%, Pb 35%, O 26%"}, {"frequency_cm-1": 208, "symmetry": "E", "area_percent_of_strongest": 1, "kinetic_energy_and_motion": "O 90%; stretches Pb–O"}, {"frequency_cm-1": 210, "symmetry": "A", "area_percent_of_strongest": "<1", "kinetic_energy_and_motion": "O 88%; turns TiO₅ groups"}, {"frequency_cm-1": 227, "symmetry": "B", "area_percent_of_strongest": 6, "kinetic_energy_and_motion": "O 96%; bends TiO₅ groups"}, {"frequency_cm-1": 255, "symmetry": "E", "area_percent_of_strongest": "<1", "kinetic_energy_and_motion": "O 93%; stretches Pb–O"}, {"frequency_cm-1": 286, "symmetry": "B", "area_percent_of_strongest": 5, "kinetic_energy_and_motion": "O 97%; stretches Pb–O"}, {"frequency_cm-1": 288, "symmetry": "A", "area_percent_of_strongest": "<1", "kinetic_energy_and_motion": "O 94%; stretches Pb–O"}, {"frequency_cm-1": 303, "symmetry": "A", "area_percent_of_strongest": "<1", "kinetic_energy_and_motion": "O 96%; stretches Pb–O"}, {"frequency_cm-1": 304, "symmetry": "E", "area_percent_of_strongest": "<1", "kinetic_energy_and_motion": "O 87%; stretches Pb–O"}, {"frequency_cm-1": 314, "symmetry": "E", "area_percent_of_strongest": 1, "kinetic_energy_and_motion": "O 97%; stretches Pb–O"}, {"frequency_cm-1": 322, "symmetry": "B", "area_percent_of_strongest": "<1", "kinetic_energy_and_motion": "O 96%; stretches Pb–O"}, {"frequency_cm-1": 333, "symmetry": "B", "area_percent_of_strongest": 16, "kinetic_energy_and_motion": "O 99%; stretches Pb–O"}, {"frequency_cm-1": 336, "symmetry": "A", "area_percent_of_strongest": 4, "kinetic_energy_and_motion": "O 88%; bends TiO₅ groups"}, {"frequency_cm-1": 343, "symmetry": "E", "area_percent_of_strongest": "<1", "kinetic_energy_and_motion": "O 56%, Ti 41%"}, {"frequency_cm-1": 358, "symmetry": "E", "area_percent_of_strongest": "<1", "kinetic_energy_and_motion": "O 90%; stretches Pb–O"}, {"frequency_cm-1": 375, "symmetry": "A", "area_percent_of_strongest": "<1", "kinetic_energy_and_motion": "O 94%; stretches Pb–O"}, {"frequency_cm-1": 420, "symmetry": "E", "area_percent_of_strongest": 2, "kinetic_energy_and_motion": "O 99%; stretches Pb–O"}, {"frequency_cm-1": 424, "symmetry": "B", "area_percent_of_strongest": "<1", "kinetic_energy_and_motion": "O 99%; stretches Pb–O"}, {"frequency_cm-1": 440, "symmetry": "B", "area_percent_of_strongest": "<1", "kinetic_energy_and_motion": "O 98%; stretches Pb–O"}, {"frequency_cm-1": 458, "symmetry": "E", "area_percent_of_strongest": 2, "kinetic_energy_and_motion": "O 93%; stretches Pb–O"}, {"frequency_cm-1": 458, "symmetry": "A", "area_percent_of_strongest": "<1", "kinetic_energy_and_motion": "O 98%; stretches Pb–O"}, {"frequency_cm-1": 530, "symmetry": "B", "area_percent_of_strongest": "<1", "kinetic_energy_and_motion": "O 99%; stretches Ti–O antisymmetrically"}, {"frequency_cm-1": 535, "symmetry": "E", "area_percent_of_strongest": "<1", "kinetic_energy_and_motion": "O 89%; stretches Ti–O antisymmetrically"}, {"frequency_cm-1": 621, "symmetry": "A", "area_percent_of_strongest": 7, "kinetic_energy_and_motion": "O 90%; stretches Ti–O"}, {"frequency_cm-1": 750, "symmetry": "A", "area_percent_of_strongest": 14, "kinetic_energy_and_motion": "O 85%, Ti 15%; stretches Ti–O"}], "optical_modes_by_where_symmetry_allows_them": {"Raman": "13B", "Raman and infrared": "15A + 16E"}, "mean_electronic_permittivity": 6.16}, "structure": {"cell": {"a": 8.959, "c": 4.741}, "sites": [["Pb", "1a", 0, 0, 0], ["Pb", "4d", 0.1017, 0.3027, 0.5137], ["Pb", "4d", 0.1969, 0.6032, 0.0178], ["Ti", "1b", 0.5, 0.5, 0.7783], ["O", "1b", 0.5, 0.5, 0.1445], ["O", "2c", 0, 0.5, 0.7655], ["O", "4d", 0.1035, 0.8015, 0.756], ["O", "4d", 0.3024, 0.4041, 0.7497]], "relaxed_in": "r²SCAN+rVV10", "starting_structure": "a calculated one from the Alexandria database"}, "ground_state": {"method": "r²SCAN+rVV10", "program": "dft", "energy_above_hull_meV_per_atom": 64, "magnetic_order": "none"}, "notes_on_the_results": {"notes": ["Its lines under 50 cm⁻¹ aren't counted among the strongest, in the shares or in the efficiencies. They lie close to the laser's own line, and their areas go nearly as the inverse square of an unsure frequency. As calculated, and in percent of the strongest line above 50 cm⁻¹, those areas are under 1 at 39, 3 at 44, 3 at 46 and under 1 at 46 cm⁻¹.", "In the vibration at 145 cm⁻¹, with the largest move of an atom taken as 0.1 Å, the first-order changes of length include 0.00 to +0.06 Å for Pb–O (2.29 to 2.40 Å long, and changing most at 2.36).", "For the three strongest lines above 50 cm⁻¹, the sites with at least 15% of the kinetic energy are: Pb2 (53%), Pb3 (25%) and Pb1 (21%) in the A line at 145 cm⁻¹; Pb3 (54%) and Pb2 (44%) in the E line at 89 cm⁻¹; O3 (58%) and O2 (35%) in the B line at 333 cm⁻¹. An element's sites are numbered in the structure's order.", "With a least direct gap of only 2.20 eV in r²SCAN+rVV10, the Raman strengths are rough, and in our test a gap of 1.2 eV gave ZnO the wrong strongest line. They grow fast as a gap narrows, so any error in the gap shows in them, and a laser of 2.33 eV that is near the real gap, or above it, gives other strengths, by resonance."]}, "run_times": {"this_property": ["r²SCAN+rVV10 finite-difference Γ-point phonons with their ground state (21 atoms, 54 k-points): 5.2 min on 16 vCPUs (AMD EPYC).", "r²SCAN DFPT permittivity and Born charges with their ground state (21 atoms, 54 k-points, further k-points of its own for the field's response): 18 s on 16 vCPUs (AMD EPYC).", "r²SCAN DFPT Raman tensors and χ⁽²⁾ with their ground state (21 atoms, 45 k-points, further k-points of its own for the field's response): 1.9 min on 16 vCPUs (AMD EPYC).", "Together these used 2.0 vCPU-hours."]}}